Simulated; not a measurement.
{"material": "amorphous SiO₂/largely crystalline HfO₂ with an oxide layer of 75% Ba and 25% Ga", "family": "dipole layers between amorphous silica and largely crystalline hafnia", "design": {"dopant": "Ba", "codopant": "Ga", "share": 25}, "added_cations_1e14_per_cm2": {"Ba": 5.44, "Ga": 1.81}, "method": "Learned potentials made this structure. NEP89 quenched the two films, and PET-MAD relaxed them, and then, with every mass set to 25 u, melted the middle of the stack at 5000 K, held it at 3200 K for 4.5 ps, cooled it to 1400 K in 9 ps and then to 100 K, and relaxed it. r²SCAN at 500 eV (PAW, Γ point, dipole correction) then relaxed it for up to 12 steps, towards 0.12 eV/Å. Atoms tagged 0 stayed where the potentials put them, and those tagged 2 moved as one body. The undoped stacks' and crystalline oxides' values were calculated beforehand in the DFT code, with the same PAW files. A threshold shift is the vacuum step of a blank, which is the same stack with a layer of HfO₂, less this stack's.", "check_against_measurements": "This method missed its check: for six elements, differences between mean shifts were 0.32 V off, where 0.25 was allowed and predicting no change gives 0.44. That supports a large change's direction, and not its size. The other quantities are unchecked. No measured shift was compared for Ba. No measured shift was compared for Ga.", "limits": "There is no silicon channel, gate metal or fixed charge, and the layer was put at the interface by hand. The potentials have no explicit long-range electrostatics. PET-MAD's energies favour large dipoles more than r²SCAN's do, so it probably exaggerates differences between layers. The slab's free faces can set its gap. The melt's height is fixed by an assumed volume for each oxide, which the added thickness mostly repeats.", "note": "This is one small glass. Its step scatters from glass to glass by 0.6 to 1.2 V, depending on the layer, so only the mean of many is a prediction. A state's shares are as the DFT code divides it among the atoms, and another division would give other shares.", "zero_of_the_shifts": "The blank only adds HfO₂ to HfO₂, which should shift nothing, yet its vacuum step lies 0.26 ± 0.05 V from that of the stack with no layer, for an unknown cause. So the zero of these shifts is unsure by about that much, and those from the blank were mostly more negative than the measured ones.", "threshold_shift_of_all_cells_V": {"mean": -0.986, "standard_error": 0.088, "cells": 128, "mean_from_the_stack_with_no_layer": -0.721}, "r2SCAN": {"vacuum_step_hafnia_less_silica_eV": -1.445, "slab_gap_eV": 3.889, "highest_filled_state_shares": {"O": 0.91, "Si": 0.01, "Hf": 0.0, "Ba": 0.06, "Ga": 0.02}, "lowest_empty_state_shares": {"O": 0.39, "Si": 0.0, "Hf": 0.6, "Ba": 0.0, "Ga": 0.0}, "threshold_shift_V": -0.332, "largest_force_left_eV_per_angstrom": 0.116, "dopants": {"Ba": {"effective_coordination_number": 5.97, "oxygen_bond_angstrom": 2.697, "share_of_its_oxygens_on_Si": 0.68, "share_of_its_oxygens_on_Hf": 0.59}, "Ga": {"effective_coordination_number": 3.94, "oxygen_bond_angstrom": 1.844, "share_of_its_oxygens_on_Si": 0.5, "share_of_its_oxygens_on_Hf": 0.38}}, "Si_O_Si_bridges": 37, "oxygens_on_one_Si": 22, "O_O_bonds": 0}, "structure_from_the_learned_potentials": {"cell_angstrom": [10.5, 10.5, 30.0], "elements": "O O Si O Si Si Si O O O O Si O O O O O O O Si O Si O Si O Si Si O O Si O Si O O O O O Si O O Si O Si Si O O Si O O O O Si Si O O O Si O Si O O O O O O O O Si O Si Si O O O O O Hf O O Hf Hf Hf O O Hf O O O O O Hf O O Hf Hf Hf Hf O O O O O Hf O Hf O O O Hf O O O O O O O Hf Hf Hf Hf Hf O Hf Hf O O O O O O Hf O O Hf O O O Hf O O Hf O O O Ba O Ga Ba O Ga O O O O Ba Ba O O Ba Ba O", "tags": "10101110010010010110101010010010010000111011101000000100111001110110001011212111111121122221121212111121122121122222111111212111111121111221111111111111111111111", "positions_angstrom": [[3.571, 1.474, 10.224], [4.858, 1.587, 7.792], [4.964, 6.822, 9.741], [4.294, 5.002, 6.87], [10.21, 1.368, 10.768], [4.572, 1.276, 18.52], [2.861, 9.48, 13.337], [9.667, 4.363, 6.274], [8.791, 8.791, 8.418], [1.18, 0.709, 10.584], [9.619, 6.216, 7.938], [8.195, 3.984, 6.895], [4.429, 5.838, 10.864], [8.882, 0.385, 5.323], [7.023, 5.058, 6.539], [9.973, 2.825, 10.158], [2.601, 3.229, 6.058], [2.648, 9.765, 21.881], [6.212, 9.765, 15.876], [2.325, 1.642, 6.159], [8.125, 5.247, 14.861], [7.65, 1.052, 6.169], [1.87, 2.702, 12.116], [9.894, 7.629, 8.674], [2.942, 0.477, 12.642], [5.708, 5.776, 7.127], [1.197, 8.036, 6.398], [0.805, 5.428, 11.129], [0.794, 8.129, 7.996], [0.125, 5.529, 6.844], [5.781, 7.989, 10.627], [8.999, 10.402, 8.423], [2.305, 1.253, 7.762], [1.373, 8.911, 13.389], [0.942, 1.291, 5.416], [7.701, 0.554, 7.721], [5.988, 5.991, 8.714], [3.509, 1.893, 8.669], [5.747, 0.02, 11.307], [6.48, 8.774, 13.176], [3.827, 5.749, 16.378], [0.524, 9.231, 5.546], [5.475, 9.04, 11.86], [2.446, 1.379, 11.393], [9.901, 1.338, 12.349], [8.339, 3.732, 8.492], [9.519, 5.738, 14.184], [3.242, 3.494, 8.678], [4.696, 9.592, 7.235], [5.389, 7.23, 6.465], [7.774, 2.646, 6.116], [4.857, 0.524, 6.534], [4.173, 8.086, 7.143], [8.61, 4.997, 10.784], [3.883, 7.493, 8.636], [3.593, 0.827, 5.55], [8.492, 3.51, 10.078], [3.971, 8.65, 12.443], [9.864, 5.979, 11.2], [1.544, 5.079, 7.504], [6.196, 0.616, 5.635], [7.387, 2.703, 10.92], [10.047, 6.738, 15.37], [9.785, 7.375, 10.288], [0.556, 6.672, 5.777], [9.212, 0.314, 9.983], [9.318, 6.518, 12.713], [10.387, 0.167, 5.903], [2.803, 8.039, 6.282], [2.924, 4.26, 7.273], [6.997, 9.86, 14.387], [10.269, 0.291, 7.513], [2.544, 2.509, 21.948], [8.591, 0.871, 21.846], [6.147, 4.5, 22.853], [5.619, 8.481, 18.145], [1.872, 6.246, 23.83], [5.139, 6.279, 21.157], [2.375, 8.998, 17.754], [9.094, 7.958, 19.741], [5.698, 6.619, 19.087], [6.031, 4.063, 17.372], [4.801, 4.619, 15.737], [8.591, 8.092, 21.835], [9.557, 0.997, 23.608], [7.693, 2.614, 20.299], [0.681, 0.687, 19.907], [6.145, 0.999, 22.861], [8.343, 2.747, 23.955], [3.202, 7.998, 23.792], [7.035, 6.252, 22.235], [6.027, 0.654, 18.846], [3.386, 9.758, 14.864], [1.872, 9.743, 23.834], [4.093, 8.005, 21.954], [7.035, 2.748, 22.236], [1.687, 2.6, 19.87], [8.341, 6.242, 23.95], [9.599, 6.009, 18.817], [8.736, 0.953, 17.844], [6.757, 0.824, 13.723], [10.109, 4.126, 16.472], [9.559, 4.498, 23.595], [1.769, 2.859, 17.975], [8.77, 2.482, 16.483], [3.198, 0.995, 23.781], [0.12, 2.74, 22.892], [4.018, 7.219, 15.778], [7.035, 9.749, 22.238], [8.512, 4.629, 21.814], [4.688, 2.818, 18.112], [8.34, 9.743, 23.961], [0.12, 6.245, 22.894], [0.119, 9.743, 22.903], [6.144, 7.999, 22.862], [0.832, 4.493, 24.668], [4.0, 4.493, 21.861], [4.163, 0.992, 21.982], [7.141, 9.808, 17.862], [8.361, 4.503, 19.748], [0.447, 2.586, 13.681], [6.307, 4.638, 19.38], [9.557, 7.998, 23.604], [8.798, 5.905, 16.874], [3.2, 4.499, 23.78], [4.026, 0.491, 17.229], [3.457, 8.064, 20.015], [2.754, 6.287, 22.03], [5.202, 2.969, 12.686], [2.833, 4.244, 20.239], [4.094, 9.06, 16.628], [5.172, 9.754, 21.393], [0.832, 0.998, 24.677], [9.18, 1.238, 19.885], [8.138, 4.003, 17.773], [8.523, 9.488, 14.685], [10.16, 3.125, 19.838], [1.871, 2.744, 23.828], [0.831, 7.992, 24.675], [7.537, 6.595, 20.201], [2.12, 9.563, 19.72], [5.063, 2.737, 21.459], [3.431, 1.006, 19.766], [0.514, 8.375, 19.881], [0.246, 9.33, 15.907], [4.279, 5.746, 17.982], [6.231, 1.63, 12.049], [4.471, 1.92, 14.941], [6.857, 6.131, 17.346], [1.424, 3.74, 16.44], [8.062, 9.763, 19.852], [1.975, 2.871, 14.918], [2.25, 5.39, 16.401], [6.843, 2.631, 16.143], [6.437, 5.078, 12.572], [1.812, 6.162, 19.082], [8.617, 8.279, 17.75], [10.424, 4.474, 13.696], [9.485, 9.181, 12.336], [2.705, 5.205, 12.513], [9.942, 1.633, 15.127]]}, "structure_after_r2SCAN": {"cell_angstrom": [10.5, 10.5, 30.0], "elements": "O O Si O Si Si Si O O O O Si O O O O O O O Si O Si O Si O Si Si O O Si O Si O O O O O Si O O Si O Si Si O O Si O O O O Si Si O O O Si O Si O O O O O O O O Si O Si Si O O O O O Hf O O Hf Hf Hf O O Hf O O O O O Hf O O Hf Hf Hf Hf O O O O O Hf O Hf O O O Hf O O O O O O O Hf Hf Hf Hf Hf O Hf Hf O O O O O O Hf O O Hf O O O Hf O O Hf O O O Ba O Ga Ba O Ga O O O O Ba Ba O O Ba Ba O", "tags": "10101110010010010110101010010010010000111011101000000100111001110110001011212111111121122221121212111121122121122222111111212111111121111221111111111111111111111", "positions_angstrom": [[3.647, 1.42, 10.194], [4.858, 1.587, 7.792], [4.992, 6.839, 9.723], [4.294, 5.002, 6.87], [10.297, 1.358, 10.679], [4.794, 1.129, 18.281], [2.95, 9.416, 13.209], [9.667, 4.363, 6.274], [8.791, 8.791, 8.418], [1.241, 0.638, 10.503], [9.619, 6.216, 7.938], [8.195, 3.984, 6.895], [4.521, 5.875, 10.891], [8.882, 0.385, 5.323], [7.023, 5.058, 6.539], [10.095, 2.807, 10.037], [2.601, 3.229, 6.058], [2.904, 9.575, 21.634], [6.316, 9.682, 15.693], [2.325, 1.642, 6.159], [8.306, 5.225, 14.743], [7.65, 1.052, 6.169], [1.937, 2.683, 11.952], [9.894, 7.629, 8.674], [2.947, 0.453, 12.604], [5.708, 5.776, 7.127], [1.197, 8.036, 6.398], [0.955, 5.481, 11.031], [0.794, 8.129, 7.996], [0.125, 5.529, 6.844], [5.876, 8.013, 10.495], [8.999, 10.402, 8.423], [2.305, 1.253, 7.762], [1.48, 8.81, 13.242], [0.942, 1.291, 5.416], [7.701, 0.554, 7.721], [5.988, 5.991, 8.714], [3.509, 1.893, 8.669], [5.856, 0.026, 11.196], [6.606, 8.732, 13.031], [4.063, 5.627, 16.147], [0.524, 9.231, 5.546], [5.592, 9.044, 11.731], [2.498, 1.319, 11.318], [10.0, 1.344, 12.259], [8.339, 3.732, 8.492], [9.698, 5.703, 14.057], [3.242, 3.494, 8.678], [4.696, 9.592, 7.235], [5.389, 7.23, 6.465], [7.774, 2.646, 6.116], [4.857, 0.524, 6.534], [4.173, 8.086, 7.143], [8.76, 4.98, 10.755], [3.883, 7.493, 8.636], [3.593, 0.827, 5.55], [8.617, 3.507, 10.046], [4.085, 8.675, 12.294], [10.001, 5.982, 11.141], [1.544, 5.079, 7.504], [6.196, 0.616, 5.635], [7.545, 2.704, 10.924], [10.282, 6.662, 15.241], [9.837, 7.387, 10.273], [0.556, 6.672, 5.777], [9.236, 0.323, 9.968], [9.465, 6.529, 12.642], [10.387, 0.167, 5.903], [2.803, 8.039, 6.282], [2.924, 4.26, 7.273], [7.137, 9.792, 14.239], [10.269, 0.291, 7.513], [2.798, 2.329, 21.705], [8.846, 0.685, 21.599], [6.402, 4.313, 22.602], [5.857, 8.337, 17.925], [2.127, 6.06, 23.579], [5.379, 6.094, 20.94], [2.582, 8.794, 17.562], [9.339, 7.777, 19.524], [5.899, 6.478, 18.867], [6.267, 3.926, 17.14], [5.045, 4.505, 15.504], [8.849, 7.902, 21.589], [9.812, 0.811, 23.357], [7.943, 2.429, 20.053], [0.937, 0.507, 19.669], [6.4, 0.813, 22.609], [8.598, 2.561, 23.703], [3.457, 7.811, 23.54], [7.29, 6.066, 21.984], [6.262, 0.507, 18.555], [3.474, 9.638, 14.737], [2.127, 9.557, 23.582], [4.352, 7.818, 21.719], [7.291, 2.562, 21.984], [1.938, 2.423, 19.624], [8.596, 6.055, 23.699], [9.845, 5.853, 18.644], [8.98, 0.782, 17.631], [6.947, 0.76, 13.581], [10.34, 3.998, 16.262], [9.814, 4.311, 23.344], [2.014, 2.704, 17.735], [9.009, 2.35, 16.314], [3.453, 0.809, 23.53], [0.376, 2.553, 22.64], [4.276, 7.091, 15.538], [7.291, 9.563, 21.987], [8.764, 4.45, 21.566], [4.915, 2.663, 17.842], [8.596, 9.557, 23.71], [0.375, 6.059, 22.643], [0.374, 9.557, 22.652], [6.4, 7.813, 22.611], [1.087, 4.306, 24.417], [4.251, 4.308, 21.609], [4.42, 0.813, 21.736], [7.372, 9.644, 17.619], [8.591, 4.325, 19.507], [0.597, 2.548, 13.55], [6.528, 4.473, 19.161], [9.812, 7.811, 23.352], [8.993, 5.867, 16.709], [3.455, 4.313, 23.529], [4.166, 0.336, 17.04], [3.727, 7.871, 19.775], [2.991, 6.101, 21.782], [5.306, 2.919, 12.592], [3.084, 4.064, 19.993], [4.294, 8.914, 16.429], [5.429, 9.569, 21.144], [1.087, 0.811, 24.426], [9.44, 1.059, 19.651], [8.362, 3.903, 17.542], [8.64, 9.397, 14.619], [10.403, 2.941, 19.59], [2.126, 2.558, 23.577], [1.086, 7.806, 24.424], [7.753, 6.438, 19.962], [2.36, 9.38, 19.505], [5.321, 2.554, 21.213], [3.691, 0.853, 19.55], [0.756, 8.205, 19.686], [0.474, 9.278, 15.759], [4.498, 5.602, 17.75], [6.37, 1.611, 11.949], [4.627, 1.8, 14.804], [7.041, 6.007, 17.149], [1.647, 3.641, 16.238], [8.283, 9.576, 19.614], [2.191, 2.82, 14.694], [2.485, 5.282, 16.158], [7.097, 2.498, 15.919], [6.553, 5.037, 12.534], [2.05, 5.993, 18.859], [8.854, 8.068, 17.519], [10.555, 4.429, 13.528], [9.606, 9.183, 12.246], [2.814, 5.146, 12.48], [10.192, 1.487, 14.984]]}, "run_times": ["melt and quench of 2 cells with the learned potential PET-MAD, 64 runs (161 atoms): 2,061 to 5,702 s each on 4 vCPUs (AMD EPYC, Intel Xeon).", "r²SCAN relaxation, 128 runs (161 atoms): 118 to 1,322 s each on 16 vCPUs (AMD EPYC, Intel Xeon).", "HSE06 single point, 4 runs (161 atoms): 533 to 965 s each on 16 vCPUs (AMD EPYC, Intel Xeon)."]}